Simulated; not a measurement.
{"formula": "TiV2W", "space_group": "Fm-3m", "property": "relaxed structure and formation energy", "method": {"name": "r²SCAN", "program": "dft", "known_error": "On magnetic metals in our tests, it missed measured formation enthalpies by 0.08 eV per atom and volumes by 2% on average. Its competing phases and elements may have used any of our builds. Put on one zero, their energies agreed within 0.13 meV per atom in nine of ten, but about one magnetic run in fifty ended in another state."}, "notes": ["A learned potential took the relaxation's first steps, and DFT finished it. No distortion of lower symmetry was looked for, except any that an order of spins or orbitals brings, so the crystal may be unstable against one.", "The values with spin–orbit coupling rest on a further run, with no atom moved and the spins started along c. All the others leave it out.", "The hull is built from a list of measured and predicted phases of these elements, in the same method. Most of those were relaxed by a learned potential and then loosely by DFT, which in a few left the potential's cell as it was.", "In our tests the cohesive energies of 22 transition metals missed by 0.4 eV per atom on average, and a compound carries its elements' errors in proportion.", "The states at the Fermi level are averaged over about 0.1 eV.", "The formation energy is relative to ω-Ti (lower in r²SCAN than its usual form), bcc V and bcc W.", "Our list of phases has no other structure of this formula, so none was compared.", "r²SCAN can give a metal moments that are too large, or that the real one lacks, and can choose the wrong order."], "values": {"formation_energy_eV_per_atom": -0.024, "energy_above_hull_meV_per_atom": 24, "cohesive_energy_eV_per_atom": 5.52, "band_gap_eV": 0.0, "states_at_fermi_level_per_eV_per_atom": 0.93, "unenhanced_sommerfeld_coefficient_mJ_per_K2_per_mol_of_atoms": 2.2, "density_g_per_cm3": 9.23, "volume_Å3_per_atom": 15.0, "magnetic_order": "ferromagnetic", "kind_of_order_is_decided_in_this_method": true, "net_moment_μB_per_formula_unit": 2.76, "formation_energy_with_spin_orbit_eV_per_atom": -0.016, "band_gap_with_spin_orbit_eV": 0.0, "states_at_fermi_level_with_spin_orbit_per_eV_per_atom": 0.94, "dimensions_of_bonding": 3, "is_polar": false, "nearest_neighbours_Å": {"Ti–V": 2.69, "V–W": 2.69}, "neighbours": {"Ti": "8 V at 2.69 Å and 6 W at 3.11 Å", "V": "4 Ti at 2.69 Å, 4 W at 2.69 Å and 6 V at 3.11 Å", "W": "8 V at 2.69 Å and 6 Ti at 3.11 Å"}, "lowest_mixture_of_other_formulas": [{"formula": "TiV2", "space_group": "I4/mmm", "share_of_atoms": 0.45, "formation_energy_eV_per_atom": -0.016, "structure_is_from": "Alexandria"}, {"formula": "V4W5", "space_group": "C2/m", "share_of_atoms": 0.45, "formation_energy_eV_per_atom": -0.09, "structure_is_from": "OQMD"}, {"formula": "Ti", "share_of_atoms": 0.1}], "energy_above_that_mixture_meV_per_atom": 24}, "structure": {"cell": {"a": 6.214}, "sites": [["Ti", "4a", 0, 0, 0], ["V", "8c", 0.25, 0.25, 0.25], ["W", "4b", 0.5, 0.5, 0.5]], "relaxed_in": "r²SCAN", "before_relaxation": {"source": "a calculated one from the Alexandria database", "space_group": "Fm-3m", "cell": {"a": 6.198}, "sites": [["Ti", "4a", 0, 0, 0], ["V", "8c", 0.25, 0.25, 0.25], ["W", "4b", 0.5, 0.5, 0.5]]}}, "notes_on_the_results": {"notes": ["The relaxed crystal is itself among the listed phases, one built by analogy with a form of TiWMn₂."]}, "run_times": {"relaxation_and_ground_state": ["The learned potential PET-OMat, first guess at the structure, which DFT may not use (4 atoms): 6 s on 4 vCPUs (AMD EPYC).", "r²SCAN single point (4 atoms, 6×6×6 k-mesh, spin-polarised): 8 s on 4 vCPUs (AMD EPYC).", "r²SCAN relaxation, 3 runs (4 atoms, 9×9×9 k-mesh, spin-polarised): from 11 s to 14 s (both of those: 5 steps) on 4 vCPUs (AMD EPYC), summing to 37 s.", "r²SCAN relaxation, 8 runs (spin-polarised): from 9 s (4 atoms, 16×16×16 k-mesh, 4 steps) to 36 s (16 atoms, 360 k-points, 4 steps) on 16 vCPUs (AMD EPYC), summing to 2.5 min.", "r²SCAN single point, 13 runs (light settings): from 5 s (4 atoms, 9×9×9 k-mesh) to 29 s (8 atoms, 512 k-points, spin-polarised) on 4 vCPUs (AMD EPYC), summing to 2.9 min.", "r²SCAN single point, 3 runs (spin-polarised): from 14 s (16 atoms, 256 k-points, light settings) to 22 s (16 atoms, 360 k-points) on 16 vCPUs (AMD EPYC), summing to 50 s.", "r²SCAN single point with band energies (4 atoms, 16×16×16 k-mesh, bands at 132 k-points, spin-polarised): 15 s on 4 vCPUs (AMD EPYC).", "r²SCAN single point with density of states (4 atoms, 13×13×13 k-mesh, spin-polarised): 13 s on 4 vCPUs (AMD EPYC).", "r²SCAN+SOC single point with density of states (4 atoms, 13×13×13 k-mesh): 17 s on 16 vCPUs (AMD EPYC).", "Together these used 76 vCPU-minutes."]}}